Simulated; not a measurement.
{"film": "CoSi2", "face": "CoSi₂(110)", "precursor": "Co(CH2CHCH2)(CO)3", "co_reactants": ["SiH2I2"], "about": "A calculated cycle of thermal atomic layer deposition (ALD), in growth on one face of the film itself, so it says nothing of nucleation on another material. Its values are calculated, and use a measurement only where they say so. The precursor and the process may never have been tried, and volatility wasn't calculated. * marks an adsorbed species, (g) a gas and (s) a solid. Formulas show which atoms are joined, and no multiple bonds.", "caveat": "In rev-vdW-DF2's tests of this slab with Cl, CO and an adatom, a finer k-mesh than the energies' moved an energy of adsorption by up to 0.03 eV (1.8%), a wider cell (where the site was the same) by 0.02 eV (1.3%), and more held layers by 0.03 eV (1.8%), where the percentages are of those energies' mean size.", "series": ["Thermal ALD on CoSi₂(110) with SiH2I2, in which the metal's precursor changes", "Thermal ALD on CoSi₂(110) from Co(CH2CHCH2)(CO)3, in which the co-reactant changes", "Thermal ALD from Co(CH2CHCH2)(CO)3 and SiH2I2, in which the film or its face changes"], "conditions": "Co(CH2CHCH2)(CO)3 at 10 Pa for 2 s, then SiH2I2 at 100 Pa for 10 s, each followed by 5 s in vacuum.", "method": {"slab": "The slab was cut from the crystal at rev-vdW-DF2's lattice (a = 5.349 Å), and is 7.6 Å thick, with its lowest 60% of atoms held and Co and Si outermost. In rev-vdW-DF2 its surface energy is 16% above that of the lowest face that was tried, (111), at chemical potentials midway between those of the film's equilibria with its two neighbouring solids.", "dft": "Plane-wave PAW DFT in our DFT code. Each adsorbed fragment and each step was calculated alone on a slab about 11 to 14 Å wide. Learned potentials proposed poses and paths, and rev-vdW-DF2 gave the structures and the adsorbates' harmonic vibrations. r²SCAN+rVV10, optB88-vdW and RPBE are single points on those. optB88-vdW is close kin to rev-vdW-DF2, so their agreement shows little. RPBE has no dispersion, and can leave a molecule unbound on those structures, which acts as a false barrier to its landing, so its kinetics means little for bulky precursors.", "network": "The steps were listed by rule: the loss of each ligand, the scissions of small fragments, chosen transfers of H and of ligands, and the ways to volatile products. A step outside that list may be faster. A metal complex or silane that any of our cycles doses is taken only in the pose in which it lands, even where a step makes it on the face. Some have a form that is lower by 0.2 to about 2 eV, so such a step can be far too slow. A larger ligand breaks down only by the one or two routes that a rough search with the learned potential PET-MAD found easiest, and takes H in one order. That choice matters: for one Ru precursor, adding other cycles' carbon fragments cut the growth 7 to 600 times, and the precursor's own deposition thousands of times.", "rates": "Harmonic transition-state theory, on the adsorbates' own modes less a saddle's lowest, with those under 50 cm⁻¹ raised to that, and ideal gases with their full entropy. There's no tunnelling, and equivalent paths count once. Diffusion and a molecule's landing in its adsorbed state are assumed to have no barrier. An atom joins or leaves a solid, with no barrier, as a bare adatom. On a flat face a lone one usually lies well above the solid, so the last ligand may leave more easily at a real step or island. A metal atom can also do so with one of the face's O, as at a kink, and in a further run with one halogen. Either can give etching, which may or may not be real. Where DFT's layers of a compound film's own elements, or of Al or Zn, gather into islands, atoms also pass straight between those and the solids, which can speed etching as well as growth, though a step's values are a lone adatom's. Other atoms first have to leave theirs.", "simulation": "Our own mean-field rate equations, with 15 sites a nm² and nothing fitted to measurements, ran from the clean face for up to 100 cycles. Residues can go on building up for thousands, so even a growth that isn't marked as still changing may later fall, or stop. By-products never return, one with a metal, Si or B but no C or H leaves no faster than its vapour pressure in that functional allows (where it isn't also a reactant, and the calculated solids and 100 Pa of O2 can make it up; RPBE's is often many powers of ten above the others', and can give false etching), and the face keeps its structure. In a cycle, residues stay on top and block the face, and a solid that their chemical potentials favour is only noted. The precursor was also run by itself, on the steps that all its cycles on this face share, and once more with its metal's carbides, nitrides, oxides and phosphides free to grow and one atomic layer of the film within reach. Any carbon of its own can also become graphite, with no barrier, in a third such run, and in no other. In those three its own O, and its N except on a nitride, are crowded as its other fragments are. No other solid has a surface of its own, so the model can miss the growth of an oxide that ends a real window. The cycles ended sooner only where they repeated exactly, or were very slow to integrate. Any others are marked as still changing if their deposit varied by over 5% plus 0.005 atoms a nm² in the last 30, unless they swing. A swing's mean can depend on the time steps. The metal and each calculated compound of the film's two elements can grow, with no barrier to nucleation or to mixing, though a bare metal atom reaches a compound only through its pure solid, and one atomic layer of the earlier film can react in each cycle, or in the whole of a reactant's run by itself. Many windows rest on that depth. Si or B that nothing takes up stays adsorbed, so its dose limits itself by assumption. Bare foreign adatoms that are under 1e-20 a site name no solid, unless the face also holds islands of them, or bare carbon chains.", "crowding": "A fragment's binding weakens as in DFT's layers of it, or of one with the same two or more atoms other than H, and steeply beyond the densest, which a small cell can make too sharp for a large ligand. Any other, and NH3, is raised by the layer's spreading pressure times its van der Waals footprint, and if it's volatile by at most its binding. Any attraction in DFT's layers is left out, unless single atoms gather into islands. A gas with a calculated vapour pressure counts as volatile above 1e-4 Pa, a sharp switch that can itself start or stop the growth. Only this cycle's own layers lend their curves, so another cycle on this face may crowd the same fragment differently. A molecule that may lie on top of the layer takes almost no room, so one that evaporates slowly can pile up past a layer. A metal complex's saddle is raised as its reactants are, and any other by the mean of its two sides. There are no hydrogen bonds between unlike species, so NH3 and H2O are hindered too much. In 5678 of our rev-vdW-DF2 calculations of a fragment or a saddle in a layer of another, made after this rule was chosen, the mean rise was 0.52 eV, and 0.80 eV by this rule, whose mean error was 0.50 eV (77% of the rises' mean size). 40% of those layers were of O, CO, Cl or F, and 75% on pure metals. A full layer can jam, since a step's products need their whole size in it, which can give a false lack of growth. Growth can be very sensitive to those sizes: making one residue 7% smaller cut one cycle's a hundredfold, and giving fragments that differ only in H their own sizes, in place of one, moved some onsets by over 200 K, in several functionals alike. The model also assumes that H crowds only H, that bare metal atoms crowd only each other, that a co-reactant's own O, N, halogen, Si, B, Al or Zn species crowd only each other (but for O beside a halide or oxide precursor), and that all the rest crowd each other. In DFT's layers those groups do crowd each other. The assumption stands in for a real layer's defects and for reactions on top of it, so the groups' amounts can add up to more than a real face holds. One further run has a single group. Where a layer was calculated in two cells, and its lone fragment binds more strongly in the wider one than in the narrower, that gain is left out, as is any smaller repulsion."}, "checks_against_measurements": ["This model missed our pass mark against published processes (70% of each outcome right, and temperatures within 50 K, better than guessing their median and 75% in order). So did an earlier version, whose cases guided its changes. It ran at its own doses, on flat faces, and is fitted to no case, but wasn't built blind to any. Growth counted, self-limited or not, at any temperature that the paper tried, unless one foreign solid stayed favoured. The figures are rev-vdW-DF2's. Its new cases are too few for a pass. Of 6 processes that grew the metal, it grew it in 3, but all of those are just old cases with one more dose. In 6 that grew an oxide or a nitride, it grew no metal, but nothing else either. For 7 precursors, its temperatures of decomposition were a mean 219 K from the published ones (42% of the absolute temperature; +162 K with its sign), or 120 K (23%; +40 K) if their carbon can become graphite, against 85 K for guessing their median. Many of the published ones are only upper bounds, and one is disputed. On the old cases, which are no test of the changes, it grew the metal in 19 of the 24 that did (RPBE in 4, and rev-vdW-DF2 in 2 if every adsorbate crowds every other), and wrongly in 3 of the 11 that didn't. It was off by 78 K (16%; +58 K) in 18 lowest reported temperatures of growth, against 47 K for guessing, and by 267 K (50%; +255 K) in 8 of decomposition, or 126 K (24%; +37 K) with graphite, against 86 K. Temperatures outside 50 to 650 °C count as those ends, and without graphite 9 of the 15 precursors didn't decompose below 650 °C. Most of the processes that grew the metal burn the ligands of Ru, Rh or Ir, and none confirms the model's growth from a chloride, or of a silicide or an aluminide.", "The model also missed our pass mark on published processes for Co, Cu, Ni, Pt, W and four nitrides, with no silicide or aluminide among them. They were listed beforehand, but the model was then changed after runs on closely related cycles, and a few weren't calculated. In rev-vdW-DF2 it grew the metal in 13 of 15 that did (7 if every adsorbate crowds every other, and 4 in RPBE), though two of those were only a Cu precursor's own decomposition. The count stayed at 13 until more of nitrogen's steps were added, which made it 14, but that came after these results had been seen, so the gain is no test. It grew the metal in just 2 of 12 more that had been set aside as poorer tests. It grew a conducting nitride in 2 of 10 that did, and only from 450 °C. Of 28 that gave an oxide, another nitride or nothing, it wrongly grew the conductor in 11 (4 with that crowding), and nothing in 14. With O₂ or O₃ as the only co-reactant, all 12 processes of Co, Cu, Ni and W really gave oxides, but it gave the metal in 7. It was off by a mean 122 K (23% of the absolute temperature; +89 K with its sign) in 11 lowest reported temperatures of growth, most of all on the nitrides, against 79 K for guessing their median. In 11 temperatures of decomposition, many only bounds and none on Cu or Ni, it was off by 264 K (51%; +264 K), or 135 K (26%; +84 K) with graphite, against 66 K. Those figures count as 650 °C the 2 that didn't grow below that, and the 7 that didn't decompose (1 with graphite).", "Against the tabulated enthalpies of 26 whole reactions of 12 precursors (halides, carbonyls and RuO₄), for each molecule of precursor, the mean absolute error was 1.57 eV (47% of the mean size) in rev-vdW-DF2, 1.59 (47%) in r²SCAN+rVV10, 1.94 (57%) in optB88-vdW and 1.76 (52%) in RPBE. Every one was too far uphill in every method, so the methods' spread doesn't show this error. VASP repeated three of them in all but RPBE, and was a further 0.05 to 0.36 eV uphill (2% to 13% of the error). In rev-vdW-DF2, 93 differences between them of over 0.3 eV (5.1 on average) were 15% off, and 95% had the right sign. So rev-vdW-DF2 missed our pass mark (0.5 eV and 15%). For 3 that burn two precursors' ligands, the mean absolute error was 5.53 eV (8.9% of the mean size) in rev-vdW-DF2, 4.46 (7.1%) in r²SCAN+rVV10, 5.67 (9.1%) in optB88-vdW and 4.88 (7.8%) in RPBE. So rev-vdW-DF2 missed our pass mark (the same).", "Against 15 barriers of small molecules on Ru, Rh, Ir and NiAl, derived from measurements (three are those of functionals that match molecular beams, one of them RPBE), the mean absolute error was 0.41 eV (46% of the mean size) in rev-vdW-DF2, 0.50 (55%) in r²SCAN+rVV10, 0.35 (39%) in optB88-vdW and 0.16 (18%) in RPBE. On average rev-vdW-DF2 put the 7 from the gas 0.56 eV (77%) too low, the 5 splittings on the surface 0.29 eV (31%) too low and the 3 recombinations 0.28 eV (22%) too high. In rev-vdW-DF2, 29 differences between them of over 0.2 eV (0.87 on average) were 58% off, and 86% had the right sign. So rev-vdW-DF2 missed our pass mark (0.2 eV and 25%, with differences under 50% off and 85% right in sign). RPBE met it. Trends between faces are barely tested. No measured case had a halogen, a precursor or a large ligand, or was on Mo or a silicide.", "Against 9 binding energies of H, O and small molecules on Ru, Rh and Ir, derived from measurements, the mean absolute error was 0.33 eV (29% of the mean size) in rev-vdW-DF2, 0.49 (43%) in r²SCAN+rVV10, 0.33 (29%) in optB88-vdW and 0.29 (25%) in RPBE. In rev-vdW-DF2, all of them were too strong. RPBE's error is mostly that of NH₃ and two alkanes, which it binds too weakly or not at all. In rev-vdW-DF2, 7 differences between them of over 0.2 eV (0.61 on average) were 25% off, and 100% had the right sign. So rev-vdW-DF2 missed our pass mark (0.2 eV and 25%, with differences under 50% off and 85% right in sign). Trends between faces are barely tested. No measured case had a halogen, a precursor or a large ligand, or was on Mo or a compound."], "this_network": {"fragments": 75, "steps": {"with a saddle": 104, "with no saddle on their lowest proposed path": 6, "with an estimated top": 4, "dropped, since a fragment of theirs falls apart by itself": 2}, "layers": 16}, "how_steps_are_given": "Each functional's list is the reaction energy and the barrier (electronic, in eV), and log10 of the rate constant per second at 200, 300 and 400 °C. All are for the bare face, and count from reactants that lie apart, so crowding changes them. A rate is the constant times each reactant's coverage, and a landing's is for one site at its dose's pressure. The bonds and the prefactor are rev-vdW-DF2's, and the prefactor goes with the electronic barrier at 300 °C. The lists of fastest steps rank only scissions, chosen transfers and desorption, and not additions or most other reverse steps, which may be faster.", "cycle": {"simulation": "rev-vdW-DF2's at 450 °C", "outcome": "self-limited growth, with solid C favoured", "its last cycle's balance for each Co atom, to two figures, without traces but with side reactions, which an endless supply of gas can make huge": "Co(CH2CHCH2)(CO)3(g) + 590 SiH2I2(g) → CoSi2(s) + 580 SiI2(g) + 1.5 C2H2(g) + 3 CO(g) + 590 H2(g) + 1.6 I2(g) + 0.69 I(g)", "route": "One closed route along that cycle's net flows, for one unit of CoSi2. Others run beside it, so its net reaction needn't be the balance.", "net": {"reaction": "Co(CH2CHCH2)(CO)3(g) + 2 SiH2I2(g) → CoSi2(s) + 3/2 C2H2(g) + 3 CO(g) + 3 H2(g) + 2 I2(g)", "electronic energy, and free energy at 200, 300 and 400 °C with each gas at 1 bar, in eV": {"rev-vdW-DF2": [6.87, 2.36, 1.54, 0.73], "r²SCAN+rVV10": [7.53, 3.02, 2.2, 1.38], "optB88-vdW": [6.98, 2.47, 1.65, 0.83], "RPBE": [6.68, 2.17, 1.36, 0.54]}, "agreement": "The functionals agree on the sign at 300 °C, where they differ by up to 0.84 eV, or 50% of its mean size.", "by_other_methods": {"about": "Enthalpy at 298 K, partly from measurement. The gases and the solid's free atoms are in each method, in Gaussians, with rev-vdW-DF2's vibrations. The atoms condense by their elements' measured enthalpies of sublimation (CRC Handbook, 2000), and a compound forms from its elements in rev-vdW-DF2. It has no spin–orbit coupling, whose lowering of a heavy atom would put deposition further downhill. No rate or simulation uses it. Against the tabulated enthalpies of 12 reductions of gaseous halides and oxides by H₂, the mean absolute error was 0.46 eV (20% of the mean size) in ωB97M-V, 0.55 (23%) in ωB97M(2) and 0.35 (15%) in CCSD(T). So ωB97M-V missed our pass mark (0.5 eV and 15%). On the 26 reactions by which the slabs' methods were checked, the mean absolute error was 0.72 eV (21% of the mean size) in ωB97M-V, 0.85 (25%) in ωB97M(2) and 0.32 (9.4%) in CCSD(T). On the 3 that burn ligands, the mean absolute error was 1.68 eV (2.7% of the mean size) in ωB97M-V, 1.68 (2.7%) in ωB97M(2) and 0.32 (2.1%) in CCSD(T) (on the 1 that gave a value). No scored case had Rh or Ir. The double hybrid ωB97M(2) can break down on Ni and Co complexes: it gives 4.0 eV for Ni(CO)4 → Ni + 4 CO, over twice CCSD(T)'s 1.9. No scored case had Co.", "enthalpy_at_25_°C_eV": {"ωB97M-V": 4.31, "ωB97M(2)": 8.01}}}, "doses": [{"dose": "Co(CH2CHCH2)(CO)3", "sum": "Co(CH2CHCH2)(CO)3(g) → Co* + CHCHCH* + 3 CO(g) + H2(g)", "steps": [{"step": "Co(CH2CHCH2)(CO)3(g) → Co(CH2CHCH2)(CO)3*", "rev-vdW-DF2": [-0.53, 0.0, 3.8, 3.7, 3.4], "r²SCAN+rVV10": [-0.64, 0.0, 3.8, 3.7, 3.7], "optB88-vdW": [-0.67, 0.0, 3.8, 3.7, 3.7], "RPBE": [0.31, 0.31, -4.2, -3.4, -2.8]}, {"step": "Co(CH2CHCH2)(CO)3* → Co(CO)3* + CH2CHCH2*", "note": "Its top isn't a converged saddle, but is held where a learned potential's was. In DFT further bonds parted beyond its top.", "rev-vdW-DF2": [-2.6, 0.1, 11.2, 11.4, 11.5], "r²SCAN+rVV10": [-3.02, 0.14, 10.8, 11.0, 11.2], "optB88-vdW": [-2.37, 0.09, 11.3, 11.4, 11.6], "RPBE": [-2.06, 0.0, 12.2, 12.2, 12.2], "log10_prefactor": 12.3}, {"step": "Co(CO)3* → Co(CO)2* + CO*", "rev-vdW-DF2": [-0.3, 0.31, 9.8, 10.4, 10.8], "r²SCAN+rVV10": [-0.3, 0.44, 8.4, 9.2, 9.7], "optB88-vdW": [-0.36, 0.28, 10.1, 10.6, 10.9], "RPBE": [-0.39, 0.3, 9.9, 10.4, 10.8], "bonds_at_the_saddle": "Co–C 2.16 Å", "log10_prefactor": 13.1}, {"step": "Co(CO)2* → Co(CO)* + CO*", "note": "Its lowest proposed path had no saddle. Any further barrier is the height of a pose on that path over the lowest one.", "rev-vdW-DF2": [-1.37, 0.12, 12.2, 12.5, 12.7], "r²SCAN+rVV10": [-1.51, 0.19, 11.4, 11.8, 12.1], "optB88-vdW": [-1.23, 0.22, 11.1, 11.6, 11.9], "RPBE": [-1.32, 0.22, 11.1, 11.6, 12.0], "log10_prefactor": 13.5}, {"step": "CH2CHCH2* → CH2CHCH* + H*", "rev-vdW-DF2": [-0.18, 0.66, 6.3, 7.4, 8.2], "r²SCAN+rVV10": [-0.31, 0.62, 6.8, 7.8, 8.5], "optB88-vdW": [-0.17, 0.7, 5.9, 7.0, 7.9], "RPBE": [-0.08, 0.73, 5.6, 6.8, 7.7], "bonds_at_the_saddle": "C–H 1.18 Å", "log10_prefactor": 13.2}, {"step": "CH2CHCH* → CHCHCH* + H*", "rev-vdW-DF2": [-0.37, 5.2, 6.7, 7.7], "r²SCAN+rVV10": [-0.55, 0.87, 5.4, 6.8, 7.8], "optB88-vdW": [-0.32, 0.97, 4.4, 6.0, 7.1], "RPBE": [-0.28, 0.92, 4.9, 6.4, 7.5], "bonds_at_the_saddle": "C–H 1.77 Å", "log10_prefactor": 14.5}, {"step": "Co(CO)* → Co* + CO*", "rev-vdW-DF2": [-0.18, 0.56, 6.8, 7.8, 8.5], "r²SCAN+rVV10": [-0.1, 0.66, 5.8, 7.0, 7.8], "optB88-vdW": [-0.23, 0.59, 6.5, 7.6, 8.3], "RPBE": [-0.23, 0.62, 6.2, 7.3, 8.1], "bonds_at_the_saddle": "Co–C 2.11 Å", "log10_prefactor": 12.7}, {"step": "CO* → CO(g)", "times": "3", "rev-vdW-DF2": [1.72, 1.72, -1.8, 1.2, 3.3], "r²SCAN+rVV10": [1.85, 1.85, -3.2, 0.1, 2.4], "optB88-vdW": [1.71, 1.71, -1.7, 1.3, 3.4], "RPBE": [1.39, 1.39, 1.7, 4.1, 5.8], "log10_prefactor": 16.3}, {"step": "2 H* → H2*", "rev-vdW-DF2": [0.13, 0.34, 10.7, 11.4, 11.8], "r²SCAN+rVV10": [0.29, 0.49, 9.2, 10.1, 10.7], "optB88-vdW": [0.09, 0.34, 10.7, 11.4, 11.8], "RPBE": [0.07, 0.31, 11.1, 11.7, 12.1], "bonds_at_the_saddle": "H–H 1.38 Å", "log10_prefactor": 14.4}, {"step": "H2* → H2(g)", "rev-vdW-DF2": [0.39, 0.39, 11.3, 11.8, 12.2], "r²SCAN+rVV10": [0.52, 0.52, 9.9, 10.7, 11.2], "optB88-vdW": [0.36, 0.36, 11.6, 12.1, 12.4], "RPBE": [0.22, 0.22, 13.0, 13.1, 13.1], "log10_prefactor": 15.3}]}, {"dose": "SiH2I2", "sum": "Co* + 2 SiH2I2(g) + CHCHCH* → CoSi2(s) + 3/2 C2H2(g) + 2 H2(g) + 2 I2(g)", "steps": [{"step": "SiH2I2(g) → SiH2I2*", "times": "2", "rev-vdW-DF2": [-0.98, 0.0, 4.7, 4.6, 4.6], "r²SCAN+rVV10": [-1.06, 0.0, 4.7, 4.6, 4.6], "optB88-vdW": [-1.03, 0.0, 4.7, 4.6, 4.6], "RPBE": [0.03, 0.03, -0.3, 0.0, 0.3]}, {"step": "CHCHCH* → C2H2* + CH*", "rev-vdW-DF2": [0.79, 2.21, -8.9, -5.0, -2.2], "r²SCAN+rVV10": [0.64, 2.32, -10.1, -5.9, -3.0], "optB88-vdW": [0.81, 2.2, -8.8, -4.9, -2.1], "RPBE": [0.76, 2.24, -9.2, -5.2, -2.4], "bonds_at_the_saddle": "C–C 2.43 Å", "log10_prefactor": 14.5}, {"step": "SiH2I2* → SiHI2* + H*, with no saddle by assumption", "times": "2", "note": "Many starts of SiH2I2* fell apart as they relaxed on the learned potential PET-MAD, so the simulation lets it split and rejoin with no saddle, beside any path that has one. DFT didn't test that.", "reaction_energy_eV": {"rev-vdW-DF2": -0.91, "r²SCAN+rVV10": -1.12, "optB88-vdW": -0.78, "RPBE": -0.73}}, {"step": "SiHI2* → SiHI* + I*", "times": "2", "rev-vdW-DF2": [-0.24, 0.05, 11.9, 12.0, 12.1], "r²SCAN+rVV10": [-0.37, 0.03, 12.1, 12.2, 12.2], "optB88-vdW": [-0.16, 0.08, 11.7, 11.8, 11.9], "RPBE": [-0.13, 0.12, 11.2, 11.4, 11.6], "bonds_at_the_saddle": "Si–I 2.75 Å", "log10_prefactor": 12.5}, {"step": "SiHI* → SiI* + H*", "times": "2", "rev-vdW-DF2": [-0.37, 0.29, 10.0, 10.5, 10.9], "r²SCAN+rVV10": [-0.59, 0.19, 11.2, 11.5, 11.7], "optB88-vdW": [-0.26, 0.3, 9.9, 10.5, 10.8], "RPBE": [-0.64, 0.0, 13.0, 13.1, 13.1], "bonds_at_the_saddle": "Si–H 2.24 Å", "log10_prefactor": 13.1}, {"step": "SiI* → Si* + I*", "times": "2", "rev-vdW-DF2": [0.08, 0.39, 8.5, 9.3, 9.8], "r²SCAN+rVV10": [0.06, 0.54, 7.0, 8.0, 8.7], "optB88-vdW": [0.0, 0.35, 9.0, 9.7, 10.1], "RPBE": [0.31, 0.72, 5.1, 6.4, 7.3], "bonds_at_the_saddle": "Si–I 3.06 Å", "log10_prefactor": 12.7}, {"step": "CH* → C* + H*", "rev-vdW-DF2": [0.91, 1.78, -4.4, -1.2, 0.9], "r²SCAN+rVV10": [0.86, 1.88, -5.4, -2.1, 0.2], "optB88-vdW": [0.91, 1.8, -4.6, -1.4, 0.8], "RPBE": [0.96, 1.86, -5.2, -1.9, 0.4], "bonds_at_the_saddle": "C–H 1.75 Å", "log10_prefactor": 14.4}, {"step": "2 C* → C2*", "times": "1/2", "rev-vdW-DF2": [-0.64, 0.95, 3.5, 5.2, 6.4], "r²SCAN+rVV10": [-0.49, 1.35, -0.8, 1.7, 3.5], "optB88-vdW": [-0.66, 4.1, 5.7, 6.9], "RPBE": [-0.55, 1.14, 1.5, 3.6, 5.0], "bonds_at_the_saddle": "C–C 2.17 Å", "log10_prefactor": 13.6}, {"step": "C2* + H* → CHC*", "times": "1/2", "rev-vdW-DF2": [-0.43, 0.86, 4.5, 6.0, 7.1], "r²SCAN+rVV10": [-0.31, 1.09, 2.0, 4.0, 5.4], "optB88-vdW": [-0.41, 0.9, 4.0, 5.7, 6.8], "RPBE": [-0.49, 0.81, 5.0, 6.4, 7.5], "bonds_at_the_saddle": "C–H 1.61 Å", "log10_prefactor": 13.6}, {"step": "CHC* + H* → C2H2*", "times": "1/2", "rev-vdW-DF2": [-1.01, 0.82, 4.9, 6.4, 7.4], "r²SCAN+rVV10": [-0.97, 0.94, 3.6, 5.3, 6.4], "optB88-vdW": [-1.03, 0.9, 4.0, 5.6, 6.7], "RPBE": [-1.07, 0.85, 4.6, 6.1, 7.1], "bonds_at_the_saddle": "C–H 1.60 Å", "log10_prefactor": 13.6}, {"step": "C2H2* → C2H2(g)", "times": "3/2", "rev-vdW-DF2": [2.65, 2.65, -10.1, -5.3, -2.0], "r²SCAN+rVV10": [3.03, 3.03, -14.1, -8.6, -4.8], "optB88-vdW": [2.56, 2.56, -9.1, -4.5, -1.3], "RPBE": [2.01, 2.01, -3.2, 0.3, 2.8], "log10_prefactor": 18.0}, {"step": "2 H* → H2*", "times": "2", "values": "as above"}, {"step": "H2* → H2(g)", "times": "2", "values": "as above"}, {"step": "2 I* → I2(g)", "times": "2", "note": "No minimum was found for I2*, whose pieces stand for it.", "rev-vdW-DF2": [3.03, 3.03, -16.2, -10.7, -6.9], "r²SCAN+rVV10": [3.51, 3.51, -21.3, -14.9, -10.5], "optB88-vdW": [2.97, 2.97, -15.5, -10.2, -6.4], "RPBE": [2.1, 2.1, -6.2, -2.5, 0.1], "log10_prefactor": 15.9}, {"step": "Co* → Co(s)", "reaction_energy_eV": {"rev-vdW-DF2": 1.18, "r²SCAN+rVV10": 1.08, "optB88-vdW": 1.07, "RPBE": 1.26}}, {"step": "1/2 Co(s) + Si* → 1/2 CoSi2(s)", "times": "2", "reaction_energy_eV": {"rev-vdW-DF2": -0.68, "r²SCAN+rVV10": -0.55, "optB88-vdW": -0.61, "RPBE": -0.56}}]}]}, "competing_reactions": {"fastest_steps_of_each_reactant_and_ligand": {"Co(CH2CHCH2)(CO)3*": [{"step": "Co(CH2CHCH2)(CO)3* → Co(CH2CHCH2)(CO)3(g)", "rev-vdW-DF2": [0.53, 0.53, 12.1, 12.9, 13.1], "r²SCAN+rVV10": [0.64, 0.64, 10.9, 11.9, 12.6], "optB88-vdW": [0.67, 0.67, 10.6, 11.6, 12.4], "RPBE": [-0.31, 0.0, 13.0, 13.1, 13.1], "log10_prefactor": 17.6}, {"step": "Co(CH2CHCH2)(CO)3* → Co(CO)3* + CH2CHCH2*", "values": "as above"}, {"step": "Co(CH2CHCH2)(CO)3* → Co(CH2CHCH)(CO)3* + H*", "rev-vdW-DF2": [-1.52, 0.1, 11.2, 11.1, 11.0], "r²SCAN+rVV10": [-2.07, 0.0, 13.0, 13.1, 13.0], "optB88-vdW": [-1.25, 0.36, 8.4, 8.8, 9.1], "RPBE": [-0.62, 1.09, 0.7, 2.4, 3.7], "bonds_at_the_saddle": "C–H 1.69 Å", "log10_prefactor": 12.0}], "SiH2I2*": [{"step": "SiH2I2* → SiHI2* + H*, with no saddle by assumption", "values": "as above"}, {"step": "SiH2I2* → SiHI2* + H*", "note": "Its lowest proposed path had no saddle. Any further barrier is the height of a pose on that path over the lowest one.", "rev-vdW-DF2": [-0.91, 0.21, 10.8, 11.3, 11.7], "r²SCAN+rVV10": [-1.12, 0.26, 10.3, 10.9, 11.3], "optB88-vdW": [-0.78, 0.17, 11.3, 11.7, 12.0], "RPBE": [-0.73, 0.06, 12.4, 12.6, 12.8], "log10_prefactor": 13.2}, {"step": "SiH2I2* → SiH2I* + I*", "rev-vdW-DF2": [-1.14, 0.26, 10.0, 10.5, 10.8], "r²SCAN+rVV10": [-1.37, 0.33, 9.3, 9.9, 10.3], "optB88-vdW": [-1.03, 0.29, 9.6, 10.2, 10.5], "RPBE": [-0.98, 0.34, 9.1, 9.7, 10.2], "bonds_at_the_saddle": "Si–I 2.64 Å", "log10_prefactor": 12.8}, {"step": "SiH2I2* → SiH2I2(g)", "rev-vdW-DF2": [0.98, 0.98, 7.3, 8.9, 10.0], "r²SCAN+rVV10": [1.06, 1.06, 6.4, 8.2, 9.4], "optB88-vdW": [1.03, 1.03, 6.7, 8.4, 9.6], "RPBE": [-0.03, 0.0, 13.0, 13.1, 13.1], "log10_prefactor": 17.5}], "CH2CHCH2*": [{"step": "CH2CHCH2* → CH2CHCH* + H*", "values": "as above"}], "CO*": [{"step": "CO* → CO(g)", "values": "as above"}, {"step": "CO* → C* + O*", "rev-vdW-DF2": [-0.12, 2.06, -9.5, -5.8, -3.2], "r²SCAN+rVV10": [-0.36, 2.14, -10.3, -6.5, -3.8], "optB88-vdW": [-0.15, 2.07, -9.5, -5.8, -3.2], "RPBE": [0.16, 2.39, -13.0, -8.6, -5.6], "bonds_at_the_saddle": "C–O 1.78 Å", "log10_prefactor": 12.4}]}, "the_precursor_alone": {"about": "One dose and purge of the precursor on the clean face at 400 °C, in rev-vdW-DF2's simulation.", "gases_given_off_less_taken_up_per_nm2": {"CO(g)": 11, "H2(g)": 3.6, "Co(CH2CHCH2)(CO)3(g)": -3.6, "C2H2(g)": 0.0073}, "left_on_each_nm2": {"Si*": 5.1, "Co*": 4.0, "CHCHCH*": 3.6}, "one_of_its_routes": "Co(CH2CHCH2)(CO)3(g) → Co* + CHCHCH* + 3 CO(g) + H2(g)", "steps": [{"step": "Co(CH2CHCH2)(CO)3(g) → Co(CH2CHCH2)(CO)3*", "values": "as above"}, {"step": "Co(CH2CHCH2)(CO)3* → Co(CO)3* + CH2CHCH2*", "values": "as above"}, {"step": "Co(CO)3* → Co(CO)2* + CO*", "values": "as above"}, {"step": "Co(CO)2* → Co(CO)* + CO*", "values": "as above"}, {"step": "CH2CHCH2* → CH2CHCH* + H*", "values": "as above"}, {"step": "CH2CHCH* → CHCHCH* + H*", "values": "as above"}, {"step": "Co(CO)* → Co* + CO*", "values": "as above"}, {"step": "CO* → CO(g)", "times": "3", "values": "as above"}, {"step": "2 H* → H2*", "values": "as above"}, {"step": "H2* → H2(g)", "values": "as above"}]}, "by_thermodynamics": {"about": "Each reactant's most favourable overall reaction by itself or with the film, whatever its rate, among the calculated solids and this network's gases, by rev-vdW-DF2's free energy at 300 °C.", "Co(CH2CHCH2)(CO)3": {"reaction": "17/2 CoSi2(s) + Co(CH2CHCH2)(CO)3(g) → 19/2 CoSi(s) + 3/2 SiO2(s) + 6 SiC(s) + 5/2 H2(g)", "electronic energy, and free energy at 200, 300 and 400 °C with each gas at 1 bar, in eV": {"rev-vdW-DF2": [-11.69, -11.76, -11.69, -11.6], "r²SCAN+rVV10": [-12.51, -12.58, -12.5, -12.42], "optB88-vdW": [-12.02, -12.09, -12.01, -11.93], "RPBE": [-8.55, -8.62, -8.55, -8.46]}, "agreement": "The functionals agree on the sign at 300 °C, where they differ by up to 3.95 eV, or 35% of its mean size."}, "SiH2I2": {"reaction": "SiH2I2(g) → 1/2 Si(s) + 1/2 SiI4(g) + H2(g)", "electronic energy, and free energy at 200, 300 and 400 °C with each gas at 1 bar, in eV": {"rev-vdW-DF2": [-0.11, -0.29, -0.32, -0.35], "r²SCAN+rVV10": [-0.06, -0.24, -0.27, -0.3], "optB88-vdW": [-0.1, -0.27, -0.3, -0.34], "RPBE": [0.06, -0.11, -0.14, -0.17]}, "agreement": "The functionals agree on the sign at 300 °C, where they differ by up to 0.18 eV, or 70% of its mean size."}}, "decomposition_in_the_gas": {"method": "Single points in Gaussian bases in our DFT code, on PBE0-D3(BJ) structures, for the single steps that a search with the learned potential OrbMol-v2 found likeliest. Saddles have transition-state theory's rates, and bonds that break without one a ceiling, from rejoining at every collision. The rates are for 10 Pa of the vapour in 100 Pa of N2, and are forward ones alone, so less is lost where the products rejoin. Surfaces, chains and routes of several steps aren't counted, and can be far faster. Against 5 measured rates of silanes' and aluminium alkyls' eliminations at high pressure, the rates were off by a mean factor of 18.1 in ωB97M-V, 19.8 in PBE0-D3(BJ) and 86.0 in r²SCAN-D4. As free-energy barriers, in ωB97M-V, 8 differences between them of over 0.2 eV (0.68 on average) were 29% off, and 100% had the right sign. So ωB97M-V missed our pass mark (tenfold, with differences under 50% off and 85% right in sign). No transition metal's rate was checked, nor the slowing at low pressure. These rates aren't in the simulation.", "Co(CH2CHCH2)(CO)3": {"fastest_at_400_°C": "Co(CH2CHCH2)(CO)3 → Co(CH2CHCH2)(CO)2 + CO", "log10 of a ceiling on the calculated channels' forward rate per second at 200, 300 and 400 °C": {"ωB97M-V": [5.6, 6.3, 6.6], "PBE0-D3(BJ)": [4.8, 5.8, 6.3], "r²SCAN-D4": [3.1, 4.9, 5.8], "ωB97M(2)": [0.8, 3.6, 5.1], "CCSD(T)": [4.6, 5.7, 6.3]}}, "SiH2I2": {"fastest_at_400_°C": "SiH2I2 → SiHI + HI", "log10 of the calculated channels' forward rate per second at 200, 300 and 400 °C": {"ωB97M-V": [-13.2, -8.7, -5.7], "PBE0-D3(BJ)": [-14.2, -9.5, -6.2], "r²SCAN-D4": [-14.1, -9.3, -6.1], "ωB97M(2)": [-13.8, -9.3, -6.1], "CCSD(T)": [-13.5, -9.0, -5.8]}}}}, "simulated_growth": {"about": "Simulated every 25 °C. Growth is the metal's atoms a nm² in the last cycle, and counts from 0.15. It's unlimited, as in chemical vapour deposition, if it's over 30 or if a dose of the precursor by itself still deposits over a quarter as much after 200 to 1,900 s of it, on the shared steps, which lack any traps or routes that this cycle's add. That deposit may then still be changing, by tenfold or more. What one reactant deposits otherwise is named at about that share, and etching is a net loss of the metal. Such rates assume an endless supply of gas. Self-limited growth needn't be saturated, since the cycle may clear the residues that stop a reactant by itself. A window is where growth is self-limited, the metal's share of the deposit is within 9 at.% of the film's, the precursor doesn't go on depositing with its residues, and no foreign solid is named. One is named only if it's favoured at the end of every dose (in unlimited growth, of the precursor's), among the elements and the incomplete set of compounds, nearly all binary, that were calculated. The face also has to hold over one atom a nm² of each of its foreign elements, even if only in whole ligands, so a solid may be favoured within a window too. Of several, the one that gains most for each of its atoms is named, though another may be more stable. All four functionals put every checked deposition from a halide, a carbonyl or RuO4 too far uphill, by about half of its enthalpy's mean size, so a lack of growth, or etching, may be false even where they agree.", "doubt": "The precursor's carbon has no sink in the model's main runs, so any that stays shuts the face, and limits the growth by assumption. A lack of deposition by the precursor alone, or a window's upper end, is therefore no sign that it's stable. In the other limit, if its carbon can also become graphite with no barrier, which may be too easy, the precursor alone first goes on depositing at 475 °C in rev-vdW-DF2. Only bare C atoms and chains become graphite, so any other fragments can jam the face, and delay that by over 100 K. ", "rev-vdW-DF2": {"outcomes": {"50 °C": "no growth of CoSi2", "75 to 425 °C": "no growth of CoSi2, with solid C favoured", "450 to 650 °C": "self-limited growth, with solid C favoured"}, "°C": [100, 150, 200, 250, 300, 350, 400], "Co in a cycle": [0.016, 0, 0, 0, 0, 0, 0.017], "Si in a cycle": [0.032, 0, 0, 0, 0, 0, 0.035], "Co from the precursor alone, with no sink for its carbon": [0, 0, 0, 0, 0, 0, 0], "Co from the precursor alone, if its residues can form solids, and its carbon graphite, with no barrier": [0, 0, 0, 0, 0, 0, 0], "still_changing_in_the_last_cycle": "50 and 100 °C", "earlier_cycles_that_did_grow_where_the_last_doesn't,_if_ten_or_more": {"125 °C": 15, "250 °C": 11, "275 °C": 10}, "C left in broken ligands by its first dose": [3.6, 4.2, 6.7, 10, 10, 11, 11], "at_400_°C_where_the_cycles_give_no_growth": {"left_on_each_nm2": {"Si*": 15, "CHCHCH*": 4.8, "C2*": 0.14}, "most_limiting_step": "CHCHCH* → C2H2* + CH*, in the dose and purge of SiH2I2. Its barrier on the bare face is 2.21 eV. Made ten times faster both ways, it raises the growth a few cycles later from 0.017 to 0.29, the most of 28 tried that pile up no residue. Over the last 20 of 200 more cycles the mean growth is 0.29 with that haste, and 0.017 without."}}, "r²SCAN+rVV10": {"outcomes": {"50 to 75 °C": "no growth of CoSi2", "100 to 500 °C": "no growth of CoSi2, with solid C favoured", "525 to 650 °C": "self-limited growth, with solid C favoured"}, "°C": [100, 150, 200, 250, 300, 350, 400], "Co in a cycle": [0.005, 0, 0, 0, 0, 0, 0], "Si in a cycle": [0.01, 0, 0, 0, 0, 0, 0], "Co from the precursor alone, with no sink for its carbon": [0, 0, 0, 0, 0, 0, 0], "Co from the precursor alone, if its residues can form solids, and its carbon graphite, with no barrier": [0, 0, 0, 0, 0, 0, 0], "still_changing_in_the_last_cycle": "125 °C", "C left in broken ligands by its first dose": [6.5, 8.2, 11, 14, 15, 15, 15], "at_400_°C_where_the_cycles_give_no_growth": {"left_on_each_nm2": {"Si*": 15, "CHCHCH*": 5.0}, "most_limiting_step": "None was confirmed. Making SiH2I2* → SiHI2* + H* ten times faster both ways raises the growth a few cycles later from 5.8e-08 to 2.9e-07, the most of 21 tried that pile up no residue, but that gain fades. Over the last 20 of 200 more cycles the mean growth is 3.9e-05 with that haste, and 3.6e-05 without. No other step was followed so long."}}, "optB88-vdW": {"outcomes": {"50 °C": "no growth of CoSi2", "75 to 400 °C": "no growth of CoSi2, with solid C favoured", "425 to 600 °C": "self-limited growth, with solid C favoured", "625 to 650 °C": "no growth of CoSi2, with solid C favoured"}, "°C": [100, 150, 200, 250, 300, 350, 400], "Co in a cycle": [0, 0, 0, 0, 0, 0, 0.055], "Si in a cycle": [0, 0, 0, 0, 0, 0, 0.11], "Co from the precursor alone, with no sink for its carbon": [0.0089, 0.013, 0, 0, 0, 0, 0], "Co from the precursor alone, if its residues can form solids, and its carbon graphite, with no barrier": [0.0089, 0.013, 0, 0, 0, 0, 0], "still_changing_in_the_last_cycle": "50 to 100 °C", "earlier_cycles_that_did_grow_where_the_last_doesn't,_if_ten_or_more": {"300 °C": 11, "325 °C": 10}, "C left in broken ligands by its first dose": [3.4, 5.3, 9.8, 10, 10, 10, 11], "at_400_°C_where_the_cycles_give_no_growth": {"left_on_each_nm2": {"Si*": 15, "CHCHCH*": 4.8, "C2*": 0.17}, "most_limiting_step": "CHCHCH* → C2H2* + CH*, in the dose and purge of SiH2I2. Its barrier on the bare face is 2.20 eV. Made ten times faster both ways, it raises the growth a few cycles later from 0.055 to 0.29, the most of 33 tried that pile up no residue. Over the last 20 of 200 more cycles the mean growth is 0.3 with that haste, and 0.055 without."}}, "RPBE": {"outcomes": {"50 to 525 °C": "no growth of CoSi2", "550 to 650 °C": "no growth of CoSi2, with solid C favoured"}, "°C": [100, 150, 200, 250, 300, 350, 400], "Co in a cycle": [0, 0, 0, 0, 0, 0.0085, 0.0085], "Si in a cycle": [0, 0, 0, 0, 0.0087, 0.017, 0.017], "Co from the precursor alone, with no sink for its carbon": [0, 0, 0, 0, 0, 0, 0], "Co from the precursor alone, if its residues can form solids, and its carbon graphite, with no barrier": [0, 0, 0, 0, 0, 0, 0], "still_changing_in_the_last_cycle": "325 to 400 and 625 to 650 °C", "C left in broken ligands by its first dose": [0, 0, 0, 0, 0, 0.008, 0.014], "at_400_°C_where_the_cycles_give_no_growth": {"left_on_each_nm2": {"Si*": 15, "Co*": 1.9, "C2*": 0.14}, "most_limiting_step": "None was confirmed. Making SiH2I2* → SiHI2* + H* ten times faster both ways raises the growth a few cycles later from 0.0078 to 0.02, the most of 20 tried that pile up no residue, but that gain fades. Over the last 20 of 200 more cycles the mean growth is 0.0042 with that haste, and 0.004 without. No other step was followed so long."}}, "rev-vdW-DF2, if every adsorbate crowds every other": {"50 to 75 °C": "no growth of CoSi2", "100 to 425 °C": "no growth of CoSi2, with solid C favoured", "450 to 475 °C": "self-limited growth, with solid C favoured", "500 to 650 °C": "no growth of CoSi2; the precursor by itself deposits more if its residues can form Co3C (which is unstable to its elements at 300 °C, and so stands for an impure film)"}, "rev-vdW-DF2, if a metal atom can join or leave the film with one halogen, as at a kink": {"50 °C": "no growth of CoSi2", "75 to 425 °C": "no growth of CoSi2, with solid C favoured", "450 to 650 °C": "self-limited growth, with solid C favoured"}}, "one_simulated_cycle": {"about": "Cycle 100 of rev-vdW-DF2's simulation at 450 °C, on each nm². Only the largest amounts are given.", "doses": [{"dose": "Co(CH2CHCH2)(CO)3", "gases_given_off_less_taken_up": {"CO(g)": 1.2, "H2(g)": 0.45, "Co(CH2CHCH2)(CO)3(g)": -0.39, "C2H2(g)": 0.13}, "left_after_its_purge": {"Si*": 15, "CHCHCH*": 4.0, "C2*": 0.4, "Co*": 0.38}, "change_in_solids": {}}, {"dose": "SiH2I2", "gases_given_off_less_taken_up": {"SiH2I2(g)": -230, "H2(g)": 230, "SiI2(g)": 230, "I2(g)": 0.64, "C2H2(g)": 0.46, "I(g)": 0.27, "HI(g)": 0.0082}, "left_after_its_purge": {"Si*": 15, "CHCHCH*": 3.7, "C2*": 0.34}, "change_in_solids": {"CoSi2(s)": 0.38}}]}, "simulated_window_up_to_400_°C": {"rev-vdW-DF2": "none", "r²SCAN+rVV10": "none", "optB88-vdW": "none", "RPBE": "none", "agreement": "No functional has one.", "rev-vdW-DF2, if every adsorbate crowds every other": "none", "rev-vdW-DF2, if a metal atom can join or leave the film with one halogen, as at a kink": "none"}}